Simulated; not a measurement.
{"material": "amorphous Ge₃₉Te₃₂Se₂₉", "nominal_atomic_percent": {"Ge": 39.0, "Se": 29.0, "Te": 32.0}, "how_its_cells_were_made": "A learned potential (a NEP) cooled 6 melts of about 100 atoms (starting temperature 1200 K) at 0.7 K/ps, under 0.3 GPa, and another, PET-MAD, annealed them. VASP, in r²SCAN+rVV10 without spin, then relaxed each glass's atoms and volume at 0 K. The melts were cooled under a load, which was chosen to bring six trial glasses near their measured densities. So fast a quench leaves more disorder than a real glass has, and the composition may really crystallise or unmix.", "cell": "Number 1 of 6. One cell's values scatter about the glass's.", "atoms_in_the_cell": {"Ge": 39, "Se": 29, "Te": 32}, "structure": {"method": "A learned potential's quench, last relaxed in r²SCAN+rVV10 by our DFT code.", "cubic_cell_side_angstrom": 14.589, "positions_angstrom": {"Ge": [[7.62, 14.29, 2.27], [13.14, 3.53, 13.09], [3.92, 0.3, 3.62], [6.85, 9.09, 14.39], [10.06, 0.01, 5.1], [9.84, 6.03, 3.18], [0.84, 3.24, 7.02], [3.69, 7.91, 12.88], [4.24, 0.43, 14.27], [13.69, 12.63, 13.76], [4.0, 9.2, 5.75], [0.77, 4.76, 13.16], [6.6, 14.3, 11.55], [8.15, 0.22, 13.54], [8.8, 11.72, 9.3], [10.1, 10.74, 13.74], [10.84, 7.09, 6.96], [9.55, 2.89, 3.09], [0.78, 0.94, 12.93], [1.96, 7.26, 1.65], [0.76, 13.25, 8.83], [1.99, 3.84, 3.26], [11.84, 7.06, 12.39], [4.2, 8.55, 9.28], [6.75, 7.72, 7.03], [6.55, 14.47, 6.46], [8.9, 2.2, 9.93], [3.36, 5.68, 6.95], [10.82, 9.76, 4.64], [1.8, 10.53, 11.46], [12.53, 10.98, 1.83], [11.63, 5.39, 10.43], [10.34, 9.15, 8.18], [10.04, 8.05, 1.67], [12.43, 11.52, 10.45], [4.24, 6.36, 1.45], [8.7, 4.12, 12.89], [2.69, 1.18, 6.88], [12.9, 0.63, 6.28]], "Se": [[13.31, 13.72, 9.99], [8.77, 7.6, 14.23], [2.31, 8.0, 10.9], [13.04, 2.84, 7.06], [1.73, 1.49, 3.63], [12.5, 3.11, 10.78], [12.12, 0.52, 4.01], [12.29, 8.65, 1.17], [9.72, 1.03, 1.66], [2.53, 8.06, 7.36], [14.25, 6.88, 12.83], [0.09, 11.69, 1.26], [12.43, 5.83, 8.15], [13.26, 1.3, 14.01], [9.59, 10.62, 6.47], [12.1, 7.78, 5.06], [9.07, 9.71, 3.01], [5.63, 9.14, 12.31], [8.63, 13.01, 4.16], [1.38, 13.28, 12.88], [9.0, 2.18, 5.34], [12.55, 9.88, 8.72], [12.48, 11.34, 4.16], [2.57, 2.13, 13.95], [11.46, 4.3, 3.4], [4.53, 13.54, 12.45], [11.01, 12.41, 0.76], [1.1, 4.96, 5.2], [9.65, 1.85, 12.34]], "Te": [[6.2, 10.32, 6.48], [2.74, 0.26, 9.52], [2.49, 10.53, 4.13], [8.73, 6.15, 5.7], [6.24, 1.51, 4.16], [11.09, 4.99, 14.01], [0.61, 1.95, 10.44], [13.73, 10.24, 12.29], [6.16, 2.22, 10.46], [4.53, 4.13, 2.77], [6.32, 12.67, 9.54], [7.94, 4.64, 2.03], [8.48, 9.05, 9.93], [0.39, 5.11, 1.4], [5.79, 8.36, 2.08], [1.45, 10.83, 8.79], [7.61, 11.55, 14.45], [1.02, 5.26, 8.83], [2.17, 9.23, 14.55], [6.29, 2.03, 14.4], [10.22, 12.52, 11.53], [10.92, 14.03, 7.47], [0.52, 13.84, 6.27], [5.17, 5.96, 9.28], [3.91, 13.28, 1.6], [0.91, 8.32, 3.76], [9.01, 4.97, 10.21], [4.37, 5.52, 13.59], [5.55, 2.19, 7.68], [3.12, 4.26, 10.31], [5.04, 6.92, 4.99], [4.1, 13.29, 5.73]]}}, "density": {"method": "The volume that VASP's r²SCAN+rVV10 gave after the learned potential's quench.", "known_error": "It was about 4% under the measured density in 32 chalcogenide glasses and films.", "g_per_cm3": 4.92}, "thermal_conductivity": {"method": "Calculated by the harmonic theory of Allen and Feldman, in r²SCAN+rVV10 without spin, by our plane-wave PAW DFT code. That relaxed the cell's atoms again at its volume, to 0.003 eV/Å, and found its force constants by perturbation theory, at 300 eV and Γ. They were interpolated to 4×4×4 wavevectors, with the long-ranged forces of the Born charges. A mode's diffusivity sums its couplings to the others by the heat flux, and we gave that sum's delta function a Gaussian's standard deviation of 0.35 meV, which is four spacings of the lower half of the modes. The modes have Bose–Einstein statistics, and the structure is frozen at every temperature. Anharmonicity, the long free paths of sound waves, any electrons' heat and a film's interfaces are left out.", "known_error": "It usually reads low, and it failed its check on changes. For about 35 chalcogenide glasses and films at room temperature, it gave a median of about 0.75 of the measured value, and 0.6 to 1.15 for eight in ten. Most bulk selenides read about 0.7, as did Ge₂Sb₂Te₅, the best-measured film, while one laboratory's films and two Te-rich glasses mostly read high. It followed the changes among bulk Ge–Ga–Se glasses, but among like tellurides it did worse than assuming none. Other temperatures are unchecked, and many such glasses soften or crystallise below 600 K.", "at_300_k_w_per_m_k": 0.143, "along_x_y_and_z_at_300_k_w_per_m_k": [0.147, 0.131, 0.149], "by_temperature_w_per_m_k": {"100 K": 0.131, "150 K": 0.138, "200 K": 0.141, "250 K": 0.142, "300 K": 0.143, "400 K": 0.143, "500 K": 0.144, "600 K": 0.144}}, "dielectric_response": {"method": "Perturbation theory in r²SCAN+rVV10 by our DFT code, on one shifted k-point, with the ions' part from the harmonic modes at Γ. One soft mode can dominate that part in a cell.", "known_error": "These weren't checked against measurements, and defect levels in a quenched cell's gap can inflate them. In 99 chalcogenide cells the electronic constant was a median 6% above that of a method in VASP, and the static one 9%. In this cell, the program warned that the k-points may be too few for this response.", "electronic_dielectric_constant": 11.2, "static_dielectric_constant": 17.2, "mean_born_charges_e": {"Ge": 2.14, "Se": -1.71, "Te": -1.06}}, "run_times": ["r²SCAN+rVV10 relaxation, perturbation theory with a field and Allen–Feldman sums in our DFT code (100 atoms): 1,440 s on 16 vCPUs (AMD EPYC)."]}